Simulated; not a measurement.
{"step": "Al(CH3)2Cl* + CuCl* → Al(CH3)2Cl2* + Cu*", "face": "θ-CuAl₂(101)", "about": "Part of a network of reactions for the thermal atomic layer deposition of CuAl2 on itself. The slab was cut from the crystal at rev-vdW-DF2's lattice (a = 6.044, c = 4.870 Å), and is 6.3 Å thick, with its lowest 42% of atoms held and Al and Cu outermost. In rev-vdW-DF2 its surface energy is 20% above that of the lowest face that was tried, (001), at chemical potentials midway between those of the film's equilibria with its two neighbouring solids. By rev-vdW-DF2's static energies this ending would take up more Al even at the film's Al-poor limit, so a lone fragment here binds to a face that would probably be partly covered. The film is taken to be this form of the crystal, though it may grow in another, or be amorphous.", "method": "Plane-wave PAW DFT in our DFT code. rev-vdW-DF2 made the structures and vibrations, from starts that learned potentials proposed, and r²SCAN+rVV10, optB88-vdW and RPBE are single points on those structures. optB88-vdW is close kin to rev-vdW-DF2, so their agreement shows little, and RPBE has no dispersion, so it binds large fragments too weakly. A star marks what is adsorbed. Each fragment is alone in its cell on a clean face, where a film that grows is crowded and rough. Energies are electronic, with no zero-point energy unless they say so. The slab is Al48Cu24, with its lowest 30 atoms held, in a cell of 1.41 nm² by 25 Å, with a dipole correction. Its k-mesh is 2×2 shifted for structures and 3×3 shifted for energies, which are extrapolated from a Gaussian smearing of 0.2 eV. Each energy had a search for lower electronic states. rev-vdW-DF2's also tested for a magnet, and the other methods have spin only where it found one. Wavenumbers are with the slab held still, so by the reduced mass the stretch of a bond to one of its atoms is too low, by up to about half where that atom is much the lighter. Reactants and products are each at their lowest found, and apart, from runs that aren't among those timed here. For a metal complex that any cycle doses, a whole silane, H2, O2, O3 and N2O, that is only among the forms in which it lands from the gas. Atoms count as bonded within 1.22 times the sum of their covalent radii plus 0.1 Å, and hollows of different stacking aren't told apart.", "search": "The learned potential PET-MAD began 36 scans and 80 guesses with the bonds half made, and refined the lowest, which it also tried at 24 other places. Another learned potential climbed from 32 copies of the lowest tops. DFT tried 3 of the lowest paths, and a lower one may exist. Moves between sites and conformers are taken to be faster than the step. One calculator jumped between all these structures, which is the likely cause of any warning on its trajectory's energy.", "known_errors": ["Against 15 barriers of small molecules on Ru, Rh, Ir and NiAl, derived from measurements (three are those of functionals that match molecular beams, one of them RPBE), the mean absolute error was 0.41 eV (46% of the mean size) in rev-vdW-DF2, 0.50 (55%) in r²SCAN+rVV10, 0.35 (39%) in optB88-vdW and 0.16 (18%) in RPBE. On average rev-vdW-DF2 put the 7 from the gas 0.56 eV (77%) too low, the 5 splittings on the surface 0.29 eV (31%) too low and the 3 recombinations 0.28 eV (22%) too high. In rev-vdW-DF2, 29 differences between them of over 0.2 eV (0.87 on average) were 58% off, and 86% had the right sign. So rev-vdW-DF2 missed our pass mark (0.2 eV and 25%, with differences under 50% off and 85% right in sign). RPBE met it. Trends between faces are barely tested. No measured case had a halogen, a precursor or a large ligand, or was on Mo or a silicide.", "In all 26 whole reactions that were checked against tabulated enthalpies (of metal halides, carbonyls and RuO₄), all four methods put the way from the gaseous precursor to the film too far uphill, by a mean 1.6 to 1.9 eV a molecule (47% to 57% of the mean size). Their spread doesn't show this error, and how it's shared among the steps is unknown.", "A random 162 steps were searched again on PET-MAD alone, about three times as hard and from another seed. In rev-vdW-DF2 its top was over 0.1 eV lower (about 14% of a typical barrier) in 24, and that much higher in 11. Only 10 of the lower ones were converged saddles that lead to the products, and those were at most 0.5 eV lower.", "As a test of the program alone, VASP made r²SCAN+rVV10 single points on the same structures for 1099 steps of smaller fragments without spin. Its barriers differed from our DFT code's by a mean 0.004 eV (0.6% of their mean size), and by at most 0.03."], "outcome": "On the lowest proposed path DFT couldn't converge this step's saddle, so the barrier is only an estimate, which may be too high or too low. The top is no stationary point: DFT relaxed it with its reacting coordinates held where PET-MAD's path was highest, and with springs on any other bond within the adsorbate that was about to part. ", "reaction_energy_eV": {"rev-vdW-DF2": 0.2, "r²SCAN+rVV10": 0.34, "optB88-vdW": 0.15, "RPBE": 0.09, "range": "0.25 eV, 128% of their mean size (0.19 eV without RPBE)", "signs": "agree"}, "in_rev-vdW-DF2": {"apart": {"Al(CH3)2Cl*": "Al to 1 Al and 1 Cu; Cl to 1 Al", "CuCl*": "Cu to 5 Al and 1 Cu; Cl to 1 Al", "Al(CH3)2Cl2*": "Cl to 1 Al (×2)", "Cu*": "Cu to 5 Al and 1 Cu"}, "at_the_top": {"bonds_to_the_slab_Å": {"Al1–Cu(s)": [2.95], "Al1–Al(s)": [2.99], "Cl10–Al(s)": [2.23], "Cu11–Al(s)": [2.39, 2.43, 2.53, 2.71], "Cu11–Cu(s)": [2.58, 2.62], "Cl12–Al(s)": [2.32]}, "own_bonds_Å": {"Al1–C2": 1.97, "Al1–C6": 1.97, "Al1–Cl10": 2.71, "Al1–Cl12": 2.21}, "bader_charge_e": -1.85, "bader_charges_e": {"Al1": 2.17, "C2": -0.71, "C6": -0.7, "Cl10": -0.82, "Cu11": -0.85, "Cl12": -0.91}, "work_function_eV": {"clean": 4.6, "with_it": 4.64}, "d_band_centre_of_the_bonded_atoms_when_clean_eV": -3.54, "largest_move_of_a_slab_atom_Å": 0.92, "wavenumbers_cm-1": "12i 23 35 53 62 73 84 92 114 124 133 143 169 177 183 218 271 392 541 587 663 679 682 707 1169 1182 1390 1394 1398 1403 2916 2933 2981 3002 3006 3018", "structure_Å": "Al1 0.00 0.00 2.63; C2 -1.96 -0.07 2.83; H3 -2.33 -1.11 2.93; H4 -2.25 0.48 3.74; H5 -2.49 0.40 1.99; C6 1.39 0.77 3.79; H7 2.30 1.03 3.23; H8 1.04 1.68 4.30; H9 1.67 0.04 4.56; Cl10 -0.28 2.57 1.81; Cu11 2.95 0.19 -0.18; Cl12 0.63 -2.12 2.59; Cu(s) 0.37 0.67 -0.22; Al(s) 1.35 -1.54 0.45; Al(s) -1.23 3.22 -0.10; Cu(s) 3.12 -1.36 -2.23; Al(s) 4.24 1.03 -2.01; Al(s) 2.17 2.52 -0.76; Al(s) 5.11 -1.37 -0.65"}}, "notes_on_the_results": {"doubts": ["The top moves an atom of the slab by 0.92 Å, so it doesn't simply lie on the face as that was cut."]}, "run_times": ["a search for a fragment's poses with the learned potential PET-MAD (82 atoms): 858 s on 16 vCPUs (AMD EPYC).", "a search for a step's saddles with the learned potential PET-MAD (84 atoms): 3,079 s on 16 vCPUs (AMD EPYC).", "rev-vdW-DF2 search for a saddle and its ends in our DFT code, with the learned potential PET-MAD choosing the steps (84 atoms): 1,483 s on 16 vCPUs (AMD EPYC).", "rev-vdW-DF2 relaxation of a slab in our DFT code (72 atoms): 53 s on 16 vCPUs (Intel Xeon).", "rev-vdW-DF2 single point on a slab in our DFT code, with a search for lower electronic states, 3 runs (72 to 84 atoms): 18 to 438 s each on 16 vCPUs (AMD EPYC, Intel Xeon).", "r²SCAN+rVV10 single point on a slab in our DFT code, with a search for lower electronic states, 2 runs (72 to 84 atoms): 197 to 322 s each on 16 vCPUs (AMD EPYC, Intel Xeon).", "optB88-vdW single point on a slab in our DFT code, with a search for lower electronic states, 2 runs (72 to 84 atoms): 32 to 68 s each on 16 vCPUs (AMD EPYC, Intel Xeon).", "RPBE single point on a slab in our DFT code, with a search for lower electronic states, 2 runs (72 to 84 atoms): 27 to 84 s each on 16 vCPUs (AMD EPYC, Intel Xeon).", "searches for saddles and their ends with a learned potential, and not DFT (84 atoms): 38 s on one shared H100.", "rev-vdW-DF2 force constants of an adsorbate by finite differences in our DFT code, 2 runs (84 atoms): 1,059 to 1,369 s each on 16 vCPUs (Intel Xeon)."]}